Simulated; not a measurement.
{"formula": "Cs5BiO", "space_group": "Immm", "property": "relaxed structure and formation energy", "method": {"name": "r²SCAN+rVV10", "program": "dft"}, "notes": ["The values with spin–orbit coupling rest on a further run, with no atom moved. All the others leave it out.", "The hull is built from a list of measured and predicted phases of these elements, in the same method. Most of those were relaxed by a learned potential and then loosely by DFT, which in a few left the potential's cell as it was.", "Without spin–orbit coupling, which lowers free atoms of Tl, Pb, Bi and Po, the cohesive energy is too high.", "A label such as Cs1 counts that element's sites, in the structure's order.", "The formation energy is relative to bcc Cs, rhombohedral Bi and O₂ molecules.", "Its two gaps alone don't show whether spin–orbit coupling has inverted the bands.", "Without spin–orbit coupling, the gap in r²SCAN+rVV10 of a compound of Pb, Bi or Po can be far wider than the real one, as it is in PbTe and Bi₂Te₃.", "With spin–orbit coupling a gap in r²SCAN+rVV10 is usually too narrow, unless the bands are inverted, so it needn't be nearer the real one than the gap without."], "caution": "Some of these results are doubtful; see the notes after them.", "structure": {"cell": {"a": 6.32, "b": 8.106, "c": 11.704}, "sites": [["Cs", "2a", 0, 0, 0], ["Cs", "8l", 0, 0.2506, 0.345], ["Bi", "2d", 0.5, 0, 0.5], ["O", "2b", 0, 0.5, 0.5]], "relaxed_in": "r²SCAN+rVV10", "before_relaxation": {"source": "a calculated one from the Alexandria database", "space_group": "Immm", "cell": {"a": 6.384, "b": 8.305, "c": 13.042}, "sites": [["Cs", "2a", 0, 0, 0], ["Cs", "8l", 0, 0.2516, 0.3573], ["Bi", "2d", 0.5, 0, 0.5], ["O", "2b", 0, 0.5, 0.5]]}}, "values": {"formation_energy_eV_per_atom": -0.813, "energy_above_hull_meV_per_atom": 6, "cohesive_energy_eV_per_atom": 2.14, "band_gap_eV": 0.46, "gap_is_direct": false, "least_direct_gap_eV": 0.48, "density_g_per_cm3": 4.93, "volume_Å3_per_atom": 42.83, "magnetic_order": "none", "formation_energy_with_spin_orbit_eV_per_atom": -0.81, "band_gap_with_spin_orbit_eV": 0.21, "least_direct_gap_with_spin_orbit_eV": 0.25, "dimensions_of_bonding": 3, "is_polar": false, "nearest_neighbours_Å": {"Cs–O": 2.72, "Cs–Bi": 4.05}, "neighbours": {"Cs1": "2 O at 3.16 Å (180° apart) and 2 Bi at 4.05 Å", "Cs2": "1 O at 2.72 Å, 8 Cs at 3.63 to 4.52 Å and 3 Bi (2 at 4.17 and 1 at 4.52 Å)", "Bi": "14 Cs (2 at 4.05, 8 at 4.17 and 4 at 4.52 Å)", "O": "6 Cs (4 at 2.72 and 2 at 3.16 Å) [OCs₆ octahedron, uneven bonds, angles 84 to 96°]"}, "lowest_mixture_of_other_formulas": [{"formula": "Cs3Bi", "space_group": "Fm-3m", "share_of_atoms": 0.571, "formation_energy_eV_per_atom": -0.538, "structure_is_from": "the Materials Project"}, {"formula": "Cs2O", "space_group": "R-3m", "share_of_atoms": 0.429, "formation_energy_eV_per_atom": -1.195, "structure_is_from": "the Materials Project"}], "energy_above_that_mixture_meV_per_atom": 6}, "notes_on_the_results": {"notes": ["DFT reaches this structure both by itself and after a learned potential has taken the relaxation's first steps. No distortion of lower symmetry was looked for, except any that an order of spins or orbitals brings, so the crystal may be unstable against one.", "With a gap as narrow as this crystal's, r²SCAN+rVV10 can put the wrong valley lowest, as it does in Ge.", "The crystal's strongest bonds, judged by their lengths, formed layers before its relaxation, and now form a three-dimensional network. A bond that joins them, Cs–Bi, has shortened from 5.10 to 4.52 Å.", "No other structure of this formula was found to lie lower.", "No moments survive from a start with parallel spins.", "The band gap is indirect, from the zone-boundary point k = (0.5, 0, 0.5) to Γ. The least direct gap lies at Γ. Here k is in the reciprocal axes of the conventional cell."], "on_the_method": {"known_error": "On compounds with a large volume per atom in our tests, it missed measured formation enthalpies by 0.06 eV per atom and volumes by 1.7% on average. Its competing phases and elements may have used any of our builds. Put on one zero, their energies agreed within 0.13 meV per atom in nine of ten, but about one magnetic run in fifty ended in another state."}}, "run_times": {"relaxation_and_ground_state": ["The learned potential PET-MAD, first guess at the structure, which DFT may not use (7 atoms): 16 s on 4 vCPUs (Intel Xeon).", "r²SCAN+rVV10 single point, 2 runs (7 atoms, 32 k-points, spin-polarised): 11 to 13 s each on 4 vCPUs (Intel Xeon 6975P-C).", "r²SCAN+rVV10 relaxation, 4 runs (7 atoms): from 13 s (32 k-points, 2 steps) to 27 s (48 k-points, 6 steps) on 4 vCPUs, summing to 70 s.", "r²SCAN+rVV10 single point with band energies, 2 runs (7 atoms, 72 k-points): 13 s (bands at 122 k-points) and 21 s (bands at 33 k-points) on 4 vCPUs.", "r²SCAN+rVV10 single point (7 atoms, 45 k-points): 4 s on 4 vCPUs (Intel Xeon 6975P-C).", "r²SCAN+rVV10+SOC single point with band energies (7 atoms, 45 k-points, bands at 9 k-points): 23 s on 4 vCPUs (Intel Xeon 6975P-C).", "r²SCAN+rVV10+SOC single point with band energies (7 atoms, 45 k-points, with a search for the band edges over many further k-points): 33 s on 16 vCPUs (Intel Xeon).", "Together these used 20 vCPU-minutes."]}}